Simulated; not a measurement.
{"formula": "KSe3", "space_group": "C2", "property": "relaxed structure and formation energy", "method": {"name": "r²SCAN+rVV10", "program": "dft", "known_error": "On compounds with a large volume per atom in our tests, it missed measured formation enthalpies by 0.06 eV per atom and volumes by 1.7% on average. Its competing phases and elements may have used one too. Put on one zero, their energies agreed within 0.13 meV per atom in nine of ten, but about one magnetic run in fifty ended in another state."}, "notes": ["The hull is built from a list of measured and predicted phases of these elements, in the same method. Most of those were relaxed by a learned potential and then loosely by DFT, which in a few left the potential's cell as it was.", "A label such as Se1 counts that element's sites, in the structure's order.", "The formation energy is relative to bcc K and trigonal Se."], "caution": "Some of these results are doubtful; see the notes after them.", "values": {"formation_energy_eV_per_atom": -0.542, "energy_above_hull_meV_per_atom": 67, "cohesive_energy_eV_per_atom": 2.8, "band_gap_eV": 0.65, "gap_is_direct": false, "least_direct_gap_eV": 0.7, "density_g_per_cm3": 3.77, "volume_Å3_per_atom": 30.39, "magnetic_order": "none", "dimensions_of_bonding": 3, "is_polar": true, "nearest_neighbours_Å": {"Se–Se": 2.35, "K–Se": 3.26}, "neighbours": {"K": "10 Se at 3.26 to 3.85 Å [2 more Se at 4.13 to 4.23 Å]", "Se1": "2 Se at 2.35 and 2.37 Å (109° apart) and 3 K (1 at 3.26, 1 at 3.56 and 1 at 3.63 Å)", "Se2": "2 Se at 2.37 and 2.51 Å (105° apart) and 4 K at 3.46 to 3.85 Å", "Se3": "1 Se at 2.35 Å and 3 K (1 at 3.27, 1 at 3.30 and 1 at 3.45 Å)"}, "lowest_mixture_of_other_formulas": [{"formula": "K2Se5", "space_group": "C2/m", "share_of_atoms": 0.875, "formation_energy_eV_per_atom": -0.697, "structure_is_from": "Alexandria"}, {"formula": "Se", "share_of_atoms": 0.125}], "energy_above_that_mixture_meV_per_atom": 67}, "structure": {"cell": {"a": 11.207, "b": 5.376, "c": 8.107, "beta": 95.52}, "sites": [["K", "4c", 0.0728, 0, 0.2547], ["Se", "4c", 0.1349, 0.5089, 0.7045], ["Se", "4c", 0.1113, 0.4958, -0.0078], ["Se", "4c", 0.1966, 0.91, 0.6355]], "relaxed_in": "r²SCAN+rVV10", "before_relaxation": {"source": "a calculated one from the Materials Project", "space_group": "C2", "cell": {"a": 11.718, "b": 5.472, "c": 8.354, "beta": 111.49}, "sites": [["K", "4c", 0.1026, 0, 0.2521], ["Se", "4c", 0.0998, 0.5398, 0.7035], ["Se", "4c", 0.1362, 0.4958, 0.0214], ["Se", "4c", 0.1619, 0.9547, 0.6912]]}}, "notes_on_the_results": {"notes": ["DFT reaches this structure both by itself and after a learned potential has taken the relaxation's first steps. No distortion of lower symmetry was looked for, except any that an order of spins or orbitals brings, so the crystal may be unstable against one.", "With a gap as narrow as this crystal's, r²SCAN+rVV10 can put the wrong valley lowest, as it does in Ge.", "The crystal's relaxation moved far from the starting structure.", "Another structure of this formula, one built by analogy with a form of KS₃, in space group P2_1/c, lies 55 meV per atom below the crystal. That structure has a formation energy of −0.597 eV per atom and 30.3 Å³ per atom, and is listed with 32 atoms in its primitive cell. On its own mesh of k-points, that structure's gap is 1.1 eV in r²SCAN+rVV10.", "No moments survive from a start with parallel spins.", "The band gap is indirect, from the zone-boundary point k = (1, 0, −0.5) to a point near k = (1, 0.16, −0.5). At their nearest, the two edges' k-points lie 0.18 Å⁻¹ apart. The least direct gap lies at the zone-boundary point k = (1, 0, −0.5). Here k is in the reciprocal axes of the conventional cell.", "At its size, the gap in r²SCAN+rVV10 is typically 20 to 40% too narrow, by our tests, and can be under half the real one."]}, "run_times": {"relaxation_and_ground_state": ["r²SCAN+rVV10 single point, 3 runs (8 atoms): from 19 s (45 k-points, spin-polarised) to 24 s (180 k-points) on 4 vCPUs (AMD EPYC), summing to 63 s.", "r²SCAN+rVV10 relaxation, 4 runs (8 atoms): from 6 s (50 k-points, 2 steps) to 23 s (45 k-points, 19 steps) on 16 vCPUs (AMD EPYC), summing to 55 s.", "r²SCAN+rVV10 single point with band energies (8 atoms, 96 k-points, bands at 156 k-points): 19 s on 16 vCPUs (AMD EPYC).", "r²SCAN+rVV10 single point with band energies (8 atoms, 96 k-points, bands at 14 k-points): 13 s on 4 vCPUs (AMD EPYC).", "Together these used 25 vCPU-minutes."]}}